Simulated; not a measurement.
{"formula": "Fe2Ti3Sn(PO4)6", "space_group": "P1", "property": "electric field gradients and quadrupole couplings", "method": {"name": "r²SCAN+U (U = 2.5 eV on Fe and 1.4 eV on Ti)", "program": "dft", "known_error": "In our tests on 74 crystals, none a known magnet or with a U, 83 quadrupole couplings lay typically 10% from the measured ones, but small ones can be far off, and in four salts with nearly degenerate d orbitals Fe's Mössbauer splittings were mostly 1.6 to 3 times too large."}, "notes": ["The gradients are for atoms at rest. Vzz is the tensor's principal value of largest size. A coupling is the size of eQVzz/h, for the isotope's tabulated quadrupole moment Q (Stone, IAEA, INDC(NDS)-0833, 2021). A site's number counts its element's sites in the structure's order.", "Spin–orbit coupling is left out, which can move the gradients at and beside Sn. In our tests it moved some heavy elements' by next to nothing, and Bi's in Bi₂Se₃ by over half.", "The gradients are those of the magnetic state, whose order, uneven filling of the orbitals or slight distortion can give a site a gradient or an asymmetry that the structure's symmetry forbids. Where it makes a site's atoms differ, the largest is given. An NQR line leaves out the hyperfine field of that order, which would split it.", "The remaining notes are on the crystal's structure and ground state.", "In our tests on oxides, the gap in r²SCAN with a U missed measured ones by 0.5 eV on average, and was about as often too wide as too narrow.", "r²SCAN+U can choose the wrong magnetic order, or give one to a crystal that really has none.", "With a U, an order of the d orbitals can distort a crystal far more than it really does."], "caution": "Some of these results are doubtful; see the notes after them.", "values": {"sites": {"Fe1": {"Vzz_1e21_V_per_m2": 17.9, "asymmetry": 0.02}, "Fe2": {"Vzz_1e21_V_per_m2": 20.8, "asymmetry": 0.14}, "Ti1": {"Vzz_1e21_V_per_m2": 1.1, "asymmetry": 0.57, "Vzz_axis": "towards a neighbouring O", "isotope": "49Ti", "quadrupole_coupling_size_MHz": 6.57, "highest_NQR_line_MHz": 1.36}, "Ti2": {"Vzz_1e21_V_per_m2": -7.91, "asymmetry": 0.09, "Vzz_axis": "at 60° to its shortest bond (to O)", "isotope": "49Ti", "quadrupole_coupling_size_MHz": 47.3, "highest_NQR_line_MHz": 10.1}, "Ti3": {"Vzz_1e21_V_per_m2": -8.71, "asymmetry": 0.1, "Vzz_axis": "at 60° to its shortest bond (to O)", "isotope": "49Ti", "quadrupole_coupling_size_MHz": 52.0, "highest_NQR_line_MHz": 11.1}, "Sn": {"Vzz_1e21_V_per_m2": 1.71, "asymmetry": 0.54}, "P1": {"Vzz_1e21_V_per_m2": -1.53, "asymmetry": 0.75}, "P2": {"Vzz_1e21_V_per_m2": 1.88, "asymmetry": 0.89}, "P3": {"Vzz_1e21_V_per_m2": 1.54, "asymmetry": 0.88}, "P4": {"Vzz_1e21_V_per_m2": 1.64, "asymmetry": 0.96}, "P5": {"Vzz_1e21_V_per_m2": 1.61, "asymmetry": 0.94}, "P6": {"Vzz_1e21_V_per_m2": 1.93, "asymmetry": 0.93}, "O1": {"Vzz_1e21_V_per_m2": 9.35, "asymmetry": 0.03, "isotope": "17O", "quadrupole_coupling_size_MHz": 5.79, "highest_NQR_line_MHz": 1.74}, "O2": {"Vzz_1e21_V_per_m2": 9.9, "asymmetry": 0.08, "isotope": "17O", "quadrupole_coupling_size_MHz": 6.13, "highest_NQR_line_MHz": 1.84}, "O3": {"Vzz_1e21_V_per_m2": 9.42, "asymmetry": 0.64, "isotope": "17O", "quadrupole_coupling_size_MHz": 5.83, "highest_NQR_line_MHz": 1.64}, "O4": {"Vzz_1e21_V_per_m2": 9.66, "asymmetry": 0.48, "isotope": "17O", "quadrupole_coupling_size_MHz": 5.98, "highest_NQR_line_MHz": 1.72}, "O5": {"Vzz_1e21_V_per_m2": 9.26, "asymmetry": 0.06, "isotope": "17O", "quadrupole_coupling_size_MHz": 5.73, "highest_NQR_line_MHz": 1.72}, "O6": {"Vzz_1e21_V_per_m2": 9.82, "asymmetry": 0.08, "isotope": "17O", "quadrupole_coupling_size_MHz": 6.08, "highest_NQR_line_MHz": 1.82}, "O7": {"Vzz_1e21_V_per_m2": 9.78, "asymmetry": 0.51, "isotope": "17O", "quadrupole_coupling_size_MHz": 6.05, "highest_NQR_line_MHz": 1.74}, "O8": {"Vzz_1e21_V_per_m2": 9.43, "asymmetry": 0.71, "isotope": "17O", "quadrupole_coupling_size_MHz": 5.84, "highest_NQR_line_MHz": 1.62}, "O9": {"Vzz_1e21_V_per_m2": 9.28, "asymmetry": 0.05, "isotope": "17O", "quadrupole_coupling_size_MHz": 5.75, "highest_NQR_line_MHz": 1.72}, "O10": {"Vzz_1e21_V_per_m2": 9.85, "asymmetry": 0.04, "isotope": "17O", "quadrupole_coupling_size_MHz": 6.09, "highest_NQR_line_MHz": 1.83}, "O11": {"Vzz_1e21_V_per_m2": 10.0, "asymmetry": 0.93, "isotope": "17O", "quadrupole_coupling_size_MHz": 6.2, "highest_NQR_line_MHz": 1.66}, "O12": {"Vzz_1e21_V_per_m2": 9.7, "asymmetry": 0.44, "isotope": "17O", "quadrupole_coupling_size_MHz": 6.0, "highest_NQR_line_MHz": 1.74}, "O13": {"Vzz_1e21_V_per_m2": 12.7, "asymmetry": 0.2, "isotope": "17O", "quadrupole_coupling_size_MHz": 7.87, "highest_NQR_line_MHz": 2.34}, "O14": {"Vzz_1e21_V_per_m2": 9.27, "asymmetry": 0.04, "isotope": "17O", "quadrupole_coupling_size_MHz": 5.74, "highest_NQR_line_MHz": 1.72}, "O15": {"Vzz_1e21_V_per_m2": 10.1, "asymmetry": 0.9, "isotope": "17O", "quadrupole_coupling_size_MHz": 6.23, "highest_NQR_line_MHz": 1.68}, "O16": {"Vzz_1e21_V_per_m2": 9.7, "asymmetry": 0.47, "isotope": "17O", "quadrupole_coupling_size_MHz": 6.0, "highest_NQR_line_MHz": 1.73}, "O17": {"Vzz_1e21_V_per_m2": 9.36, "asymmetry": 0.04, "isotope": "17O", "quadrupole_coupling_size_MHz": 5.79, "highest_NQR_line_MHz": 1.74}, "O18": {"Vzz_1e21_V_per_m2": 12.8, "asymmetry": 0.2, "isotope": "17O", "quadrupole_coupling_size_MHz": 7.91, "highest_NQR_line_MHz": 2.35}, "O19": {"Vzz_1e21_V_per_m2": 9.74, "asymmetry": 0.49, "isotope": "17O", "quadrupole_coupling_size_MHz": 6.03, "highest_NQR_line_MHz": 1.73}, "O20": {"Vzz_1e21_V_per_m2": 9.88, "asymmetry": 0.98, "isotope": "17O", "quadrupole_coupling_size_MHz": 6.12, "highest_NQR_line_MHz": 1.62}, "O21": {"Vzz_1e21_V_per_m2": 9.37, "asymmetry": 0.05, "isotope": "17O", "quadrupole_coupling_size_MHz": 5.8, "highest_NQR_line_MHz": 1.74}, "O22": {"Vzz_1e21_V_per_m2": 12.8, "asymmetry": 0.21, "isotope": "17O", "quadrupole_coupling_size_MHz": 7.89, "highest_NQR_line_MHz": 2.35}, "O23": {"Vzz_1e21_V_per_m2": 9.38, "asymmetry": 0.66, "isotope": "17O", "quadrupole_coupling_size_MHz": 5.81, "highest_NQR_line_MHz": 1.63}, "O24": {"Vzz_1e21_V_per_m2": 9.64, "asymmetry": 0.46, "isotope": "17O", "quadrupole_coupling_size_MHz": 5.97, "highest_NQR_line_MHz": 1.72}}}, "structure": {"cell": {"a": 8.495, "b": 8.571, "c": 8.576, "alpha": 60.71, "beta": 60.97, "gamma": 60.93}, "sites": [["Fe", "1a", 0, 0, 0], ["Fe", "1a", 0.4957, 0.4971, 0.4975], ["Ti", "1a", 0.146, 0.1478, 0.1482], ["Ti", "1a", 0.3591, 0.3586, 0.358], ["Ti", "1a", 0.8587, 0.8588, 0.8596], ["Sn", "1a", 0.6447, 0.6452, 0.6457], ["P", "1a", 0.0486, 0.4544, 0.7582], ["P", "1a", 0.2539, 0.9585, 0.5453], ["P", "1a", 0.4513, 0.7589, 0.0461], ["P", "1a", 0.5465, 0.2538, 0.9601], ["P", "1a", 0.7584, 0.0468, 0.4531], ["P", "1a", 0.9564, 0.5438, 0.2553], ["O", "1a", 0.0032, 0.6106, 0.8228], ["O", "1a", 0.004, 0.3824, 0.1912], ["O", "1a", 0.0687, 0.2596, 0.917], ["O", "1a", 0.0957, 0.9399, 0.7375], ["O", "1a", 0.1057, 0.5036, 0.3291], ["O", "1a", 0.1894, 0.0059, 0.3833], ["O", "1a", 0.241, 0.4424, 0.5954], ["O", "1a", 0.2537, 0.9171, 0.0662], ["O", "1a", 0.3265, 0.1078, 0.5054], ["O", "1a", 0.3849, 0.1876, 0.0075], ["O", "1a", 0.4127, 0.7611, 0.555], ["O", "1a", 0.4409, 0.5952, 0.2355], ["O", "1a", 0.4822, 0.7015, 0.8871], ["O", "1a", 0.506, 0.3257, 0.109], ["O", "1a", 0.5542, 0.413, 0.7636], ["O", "1a", 0.5963, 0.2381, 0.4381], ["O", "1a", 0.6067, 0.8268, 0.002], ["O", "1a", 0.7008, 0.8877, 0.4823], ["O", "1a", 0.7409, 0.0957, 0.9429], ["O", "1a", 0.7577, 0.5524, 0.4144], ["O", "1a", 0.8235, 0.0025, 0.6095], ["O", "1a", 0.8903, 0.4833, 0.6983], ["O", "1a", 0.9174, 0.0679, 0.2578], ["O", "1a", 0.9398, 0.7354, 0.0967]], "relaxed_in": "r²SCAN+U (U = 2.5 eV on Fe and 1.4 eV on Ti)", "starting_structure": "a calculated one from the Materials Project"}, "ground_state": {"method": "r²SCAN+U", "program": "dft", "energy_above_hull_meV_per_atom": 30, "magnetic_order": "ferrimagnetic", "kind_of_order_is_decided_in_this_method": false}, "notes_on_the_results": {"notes": ["Where the asymmetry is near 1, Vzz's sign and axis say little.", "The remaining notes are on the crystal's structure and ground state.", "The crystal's structure is within 0.1 Å of space group R3.", "The crystal's relaxation began in space group R3 with 36 atoms in the primitive cell, and didn't keep that symmetry.", "The magnetic order is undecided, since the lowest states are too close to rank with confidence.", "The electrons with a U may settle in several states, and this is the lowest that a search found in this cell."]}, "run_times": {"this_property": ["r²SCAN+U single point with electric field gradients (36 atoms, 144 k-points, spin-polarised): 5.5 min on 16 vCPUs (AMD EPYC)."]}}